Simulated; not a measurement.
{"formula": "Pr2Ni5B4", "space_group": "C2/m", "property": "optical response and colour of a metal", "method": {"name": "r²SCAN", "program": "our DFT code", "known_error": "In our tests on 21 metals, its reflectance near 633 nm missed the measured one by 4 percentage points in the median, but by 19 to 28 in copper, TiN and AuAl₂, and in an earlier test by 38 in VN."}, "notes": ["The spectrum is that of independent particles, without local fields or spin–orbit coupling. The free electrons' damping isn't calculated, but taken as 0.1 eV. The transitions between bands are smeared by 0.1 eV, and their lifetimes, which would smooth peaks and dips, are left out.", "A reflectance is a flat surface's at normal incidence, and the colour is that of its mirror reflection in daylight. They and ε are means over polarisations. The film is free-standing and has that mean ε, and the sunlight is AM1.5G. The sphere is far smaller than the wavelength, and a value for a range is a mean over photon energy.", "The 4f electrons of Pr are held in the core, so every transition from or to them is missing.", "The lowest plasmon is taken as the first energy at which ε₁ rises through zero with an ε₂ under 2, or under 5 if that zero is sharp. The strongest peak of energy loss can lie far higher. Over 8 eV ε₁ often grazes zero, so the plasmon can be many eV wide, and another zero could have counted. Its energy hasn't been tested against measurement.", "The remaining notes are on the crystal's structure and ground state.", "Pr is calculated as trivalent, with its 4f electrons held in the core, so their moment and levels are left out. Its PAW file is pslibrary's, regenerated with an added f projector that was set by agreement with VASP."], "structure": {"cell": {"a": 9.751, "b": 5.1, "c": 6.774, "beta": 125.49}, "sites": [["Pr", "4i", 0.2743, 0, 0.8518], ["Ni", "2a", 0, 0, 0], ["Ni", "8j", 0.0763, 0.253, 0.3734], ["B", "4i", 0.2207, 0, 0.3403], ["B", "4i", 0.4017, 0, 0.3619]], "relaxed_in": "r²SCAN", "starting_structure": "a calculated one from the Materials Project"}, "values": {"unscreened_plasma_energy_of_free_electrons_eV": 3.01, "least_unscreened_plasma_energy_over_polarisations_eV": 2.19, "polarisation_of_plasmon_and_onset": "in the direction in which the crystal conducts best", "lowest_plasmon_eV": 15.83, "interband_onset_eV": null, "reflectance_percent": {"450 nm": 46, "550 nm": 47, "633 nm": 52, "650 nm": 53}, "permittivity_at_633_nm": {"ε1": -1.3, "ε2": 17}, "interband_ε2": {"0.5 eV": 42, "0.75 eV": 39, "1 eV": 33, "1.25 eV": 31, "1.5 eV": 25, "2 eV": 16, "3 eV": 13, "5 eV": 7.4}, "plasmonic_quality_−ε1/ε2_at_633_nm": 0.07, "colour_CIELAB": {"L*": 75, "a*": 2, "b*": 2, "C*": 3}, "sunlight_absorbed_by_an_opaque_piece_percent": 45, "daylight_through_a_10_nm_film_percent": 29, "width_of_hyperbolic_range_eV": 0.0, "absorption_of_a_small_sphere_in_water_um2_per_um3": {"400 to 700 nm": 17, "700 to 1350 nm": 5.2}, "mean_interband_ε2_from_800_to_2500_nm": 34}, "ground_state": {"method": "r²SCAN", "program": "our DFT code", "energy_above_hull_meV_per_atom": 0, "magnetic_order_without_4f_moments": "none"}, "notes_on_the_results": {"notes": ["The free electrons' plasma energy is 3.01 eV (3.6 at 5° from a, 3.1 along b and 2.2 nearly perpendicular to the ab plane). The plasmon is given for light polarised in the direction in which the crystal conducts best. That polarisation's ε₁ first rises through zero at 0.67 eV, but with an ε₂ of 34 that is too damped to count as a plasmon. The lowest zero that is sharp, or has little loss, is the plasmon at 15.83 eV.", "For light polarised in the direction in which the crystal conducts best, the ε₂ of the transitions between bands is already over 1 at 0.3 eV, the lowest energy that is looked at, so no onset is given. A clear window, in which it stays under 1 just above the plasmon, is looked for only where the plasmon lies under 5 eV.", "At 633 nm, by axis, ε is −4.0 + 17i at 47° from c, −0.89 + 19i along b and 1.1 + 15i at 12° from a. Depending on the polarisation, the reflectance runs from 48 to 55%, a contrast of 7 points.", "The absorption of a small sphere of it in water has no strong, clear peak between 0.5 and 5 eV, but rises to 56 μm² per μm³ by 5 eV. The sphere's plasmon needs ε₁ near −3.5 and a small ε₂.", "From 2.42 eV to 6.07 eV, ε₁ is negative for one polarisation and positive for another, and that is the widest of several such stretches. But to count as hyperbolic it has to be larger in size than ε₂ in both, and no such range is 0.05 eV wide. Within that stretch it comes nearest at 3.32 eV, where ε is −3.2 + 12i at 10° from a and 1.9 + 9.9i nearly perpendicular to the ab plane."]}, "run_times": {"this_property": ["Our DFT code, r²SCAN single point with independent-particle optics (11 atoms, 420 k-points, 79 empty bands): 9.2 min on 16 vCPUs (AMD EPYC)."]}}